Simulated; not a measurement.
{"material": "Ca₅Au₃ on Si(111)", "family": "metallic compounds on silicon and germanium", "design": {"semiconductor": "Si", "face": "(111)", "contact": "Ca5Au3"}, "name": "Ca₅Au₃ on Si(111)", "semiconductor": "Si", "semiconductor_face": "(111)", "contact": "Ca5Au3", "contact_structure": "relaxed from COD 1510483", "contact_space_group": "I4/mcm", "spin": "none, so any magnetic order is left out", "terminating_element": null, "segregated_element": null, "method": "Periodic cells of alternating semiconductor and contact, each with two interfaces and its own orientation of the contact, which takes the strain. The learned potential PET-MAD chose each cell's endings and arrangement. Our DFT code then relaxed all but the semiconductor's middle in r²SCAN (PAW, 480 eV). A barrier joins r²SCAN's Fermi level to the bulk's HSE06 band edges through the electrostatic potential in that middle, with spin–orbit coupling in the valence edge. It and the interface energy are means of the cell's two interfaces. The interface energy is against the bulk semiconductor and the strained contact, whose strain energy is the learned potential's, at the chemical potentials given, which are in the middle of any range that is left free, and against the pure element for any added atoms. That with no reservoir has each cell at the potentials that favour it least, of those that the two crystals allow. A relaxation has settled once its forces are under 0.12 eV/Å and the next step promises under 0.03 eV, or once they are under 0.35 eV/Å and two steps have gained under 0.03 eV.", "check_against_measurements": {"summary": "This method failed its comparison with measurements on such contacts. Against published barriers of 12 compound contacts on Si and Ge, half of them sputtered nitrides and most with one reading, it was 0.30 eV off (root mean square). The difference between two contacts was 0.36 eV off, which is worse than the 0.26 eV of predicting none, and had the right sign in only 7 of 18 pairs that differ by 0.2 eV or more. Three of the nitrides, including the worst miss, had an amorphous layer at the interface, which the calculation lacks, but it fails without them too. SiGe and interface energies are unchecked. So these values are this method's, and aren't known to be a real contact's.", "properties": {}}, "notes": ["every interface is clean and at 0 K; the search lets the outer 3 to 4 Å of each crystal mix, which for a reactive metal can take up most or all of the contact, as that may be only 11 Å thick", "the search is short and can miss the lowest arrangement, and the barriers have no image lowering or band bending", "the k-mesh is shifted to leave out the zone's centre, so states at a band's very edge aren't sampled; a negative barrier means that the Fermi level lies in the band, and its size is rough", "VASP supplied the band edges' small steps from the k-mesh to the true extrema, and the spin–orbit shift"], "electron_barrier_eV": 0.49, "hole_barrier_eV": 0.63, "hse06_band_gap_eV": 1.12, "interface_energy_J_per_m2": 0.2, "interface_energy_with_no_reservoir_J_per_m2": 0.3, "values_are": "means over the cells", "cells_without_a_result": 0, "barrier_standard_error_eV": 0.1, "barrier_standard_error_is": "from the 0.14 eV by which such a contact's cells usually scatter", "chemical_potentials_against_the_elements_eV": {"Si": 0.0, "Ca": -0.57, "Au": -0.95}, "cells": [{"contact_face": "(103)", "contact_strains_percent": [-1.5, -3.4], "area_angstrom2": 102.5, "formula": "Au22Ca38Si130", "electron_barrier_eV": 0.44, "hole_barrier_eV": 0.68, "interface_energy_J_per_m2": 0.15, "k_mesh": [4, 2, 1], "largest_force_eV_per_angstrom": 0.063, "relaxation_settled": true, "thickest_mixed_layer_angstrom": 0.8, "contact_atoms": 60, "contact_atoms_over_3.6_angstrom_from_the_semiconductors": 38, "structure_from_the_learned_potential": {"lattice_angstrom": [[-7.693, 0.0, 0.0], [3.846, -13.324, 0.0], [4.644, -3.737, 41.455]], "species": ["Ca", "Ca", "Au", "Au", "Ca", "Au", "Ca", "Au", "Au", "Si", "Ca", "Ca", "Ca", "Ca", "Ca", "Ca", "Si", "Si", "Si", "Si", "Si", "Si", "Si", "Si", "Si", "Si", "Si", "Si", "Si", "Si", "Si", "Si", "Si", "Si", "Si", "Si", "Si", "Si", "Si", "Si", "Si", "Si", "Si", "Si", "Si", "Si", "Si", "Si", "Si", "Si", "Si", "Si", "Si", "Si", "Si", "Si", "Si", "Si", "Si", "Si", "Si", "Si", "Si", "Si", "Si", "Si", "Si", "Si", "Si", "Si", "Si", "Si", "Si", "Si", "Si", "Si", "Si", "Si", "Si", "Si", "Si", "Si", "Si", "Si", "Si", "Si", "Si", "Si", "Si", "Si", "Si", "Si", "Si", "Si", "Si", "Si", "Si", "Si", "Si", "Si", "Si", "Si", "Si", "Si", "Si", "Si", "Si", "Si", "Si", "Si", "Si", "Si", "Si", "Si", "Si", "Si", "Si", "Si", "Si", "Si", "Si", "Si", "Si", "Si", "Si", "Si", "Si", "Si", "Si", "Si", "Si", "Si", "Si", "Si", "Si", "Si", "Si", "Si", "Si", "Si", "Si", "Si", "Si", "Si", "Ca", "Ca", "Ca", "Ca", "Au", "Ca", "Si", "Ca", "Ca", "Au", "Au", "Au", "Au", "Ca", "Ca", "Ca", "Au", "Ca", "Au", "Ca", "Au", "Ca", "Ca", "Ca", "Au", "Ca", "Au", "Ca", "Au", "Ca", "Ca", "Ca", "Au", "Ca", "Au", "Ca", "Au", "Ca", "Ca", "Ca", "Au", "Ca", "Au", "Ca", "Au", "Ca"], "cartesian_positions_angstrom": [[0.543, -13.323, -16.31], [-4.572, -3.292, -16.175], [0.292, -4.987, -16.056], [3.444, -12.293, -16.017], [-1.122, -7.838, -16.184], [-3.943, -6.562, -15.771], [-0.449, -2.087, -15.166], [-0.178, -10.546, -15.407], [-3.02, -1.653, -13.73], [-5.454, -1.708, -13.894], [-2.034, -12.112, -13.726], [-3.81, -8.712, -13.536], [-1.995, -5.197, -13.65], [-5.774, -5.258, -13.502], [1.87, -12.105, -13.376], [0.077, -8.814, -13.073], [-1.922, -1.192, -11.541], [-3.82, -11.048, -11.479], [-5.725, -1.176, -11.538], [-0.029, -4.393, -11.482], [-1.941, -7.664, -11.389], [2.009, -7.67, -11.376], [-3.836, -4.409, -11.428], [-0.051, -11.135, -11.371], [0.017, -0.013, -10.745], [-3.821, -0.052, -10.625], [1.926, -9.961, -10.613], [0.026, -6.59, -10.574], [-1.934, -9.929, -10.575], [-5.783, -3.346, -10.606], [-1.923, -3.335, -10.567], [-3.812, -6.572, -10.477], [-7.686, -0.004, -8.333], [-3.84, -0.014, -8.261], [1.926, -9.995, -8.245], [0.016, -6.662, -8.222], [-5.771, -3.33, -8.249], [-1.923, -9.984, -8.22], [-1.915, -3.325, -8.22], [-3.832, -6.659, -8.157], [-1.923, -12.224, -7.486], [1.936, -12.226, -7.488], [0.01, -2.207, -7.47], [0.008, -8.885, -7.462], [-3.848, -2.226, -7.46], [-1.901, -5.546, -7.444], [-5.766, -5.542, -7.447], [-3.848, -8.89, -7.449], [0.0, -2.221, -5.104], [1.923, -12.214, -5.104], [0.0, -8.883, -5.104], [-3.846, -2.221, -5.104], [-1.923, -12.214, -5.104], [-3.846, -8.883, -5.104], [-5.77, -5.552, -5.104], [-1.923, -5.552, -5.104], [-5.77, -1.11, -4.318], [-3.846, -11.104, -4.318], [1.923, -7.773, -4.318], [-1.923, -1.11, -4.318], [0.0, -11.104, -4.318], [-1.923, -7.773, -4.318], [-3.846, -4.442, -4.318], [0.0, -4.442, -4.318], [-5.77, -1.11, -1.963], [-3.846, -11.104, -1.963], [1.923, -7.773, -1.963], [-1.923, -1.11, -1.963], [0.0, -11.104, -1.963], [-1.923, -7.773, -1.963], [-3.846, -4.442, -1.963], [0.0, -4.442, -1.963], [-3.846, 0.0, -1.178], [-1.923, -9.993, -1.178], [-3.846, -6.662, -1.178], [0.0, 0.0, -1.178], [1.923, -9.993, -1.178], [0.0, -6.662, -1.178], [-1.923, -3.331, -1.178], [-5.77, -3.331, -1.178], [-3.846, 0.0, 1.178], [-1.923, -9.993, 1.178], [-3.846, -6.662, 1.178], [0.0, 0.0, 1.178], [1.923, -9.993, 1.178], [0.0, -6.662, 1.178], [-1.923, -3.331, 1.178], [-5.77, -3.331, 1.178], [1.923, -12.214, 1.963], [0.0, -8.883, 1.963], [-1.923, -5.552, 1.963], [-1.923, -12.214, 1.963], [-3.846, -8.883, 1.963], [-5.77, -5.552, 1.963], [0.0, -2.221, 1.963], [-3.846, -2.221, 1.963], [1.923, -12.214, 4.318], [0.0, -8.883, 4.318], [-1.923, -5.552, 4.318], [-1.923, -12.214, 4.318], [-3.846, -8.883, 4.318], [-5.77, -5.552, 4.318], [0.0, -2.221, 4.318], [-3.846, -2.221, 4.318], [-3.846, -11.104, 5.104], [1.923, -7.773, 5.104], [0.0, -4.442, 5.104], [0.0, -11.104, 5.104], [-1.923, -7.773, 5.104], [-3.846, -4.442, 5.104], [-5.77, -1.11, 5.104], [-1.923, -1.11, 5.104], [-5.786, -1.135, 7.442], [-1.922, -1.134, 7.447], [-0.014, -11.081, 7.456], [-3.862, -11.086, 7.463], [1.93, -7.767, 7.463], [-1.928, -7.773, 7.464], [0.001, -4.446, 7.484], [-3.857, -4.438, 7.488], [-3.859, -0.004, 8.123], [-3.85, -13.32, 8.182], [0.002, -6.677, 8.238], [-1.942, -9.986, 8.259], [1.906, -9.976, 8.259], [-3.841, -6.662, 8.26], [-1.925, -3.347, 8.278], [-5.78, -3.333, 8.317], [-3.869, -0.013, 10.433], [-3.84, -13.295, 10.511], [0.008, -6.732, 10.601], [-1.963, -10.022, 10.631], [1.871, -9.982, 10.631], [-3.821, -6.7, 10.634], [-1.935, -3.353, 10.65], [-5.792, -3.311, 10.723], [1.863, -12.276, 11.272], [-1.875, -12.292, 11.382], [-3.838, -2.12, 11.442], [-5.78, -5.621, 11.446], [-0.057, -2.105, 11.476], [-1.865, -5.632, 11.5], [-3.885, -8.899, 11.545], [-0.072, -8.909, 11.559], [-3.906, -11.534, 13.174], [-3.815, -4.449, 13.241], [0.104, -11.386, 13.451], [0.156, -4.338, 13.476], [-2.758, -1.414, 13.561], [1.744, -7.758, 13.73], [-0.336, -1.48, 13.824], [-2.143, -8.545, 14.117], [-5.337, -0.963, 14.891], [-1.788, -5.817, 14.967], [2.415, -10.065, 15.434], [-2.379, -11.361, 15.673], [-5.364, -4.078, 15.787], [2.561, -13.084, 15.973], [-2.474, -3.025, 16.076], [-3.858, -6.344, 16.93], [0.336, -2.339, 16.72], [0.051, -10.714, 17.215], [1.465, -8.116, 17.838], [0.05, -5.461, 17.244], [-3.538, -0.709, 17.767], [-3.761, -9.921, 18.004], [-2.468, -13.197, 18.279], [-5.065, -3.141, 18.797], [2.314, -12.371, 18.916], [-1.224, -7.723, 19.606], [-2.557, -4.933, 19.655], [-1.184, -2.142, 19.37], [-1.469, -10.82, 19.937], [-5.05, -6.697, 20.295], [1.362, -9.993, 20.51], [0.031, -13.304, 20.858], [-3.45, -9.163, 21.131], [-0.001, -4.545, 21.724], [-6.365, -1.778, 21.353], [-3.717, -12.257, 21.476], [0.3, -7.573, 22.174], [-3.861, -3.517, 22.332], [-2.537, -6.778, 22.842], [-1.154, -10.059, 23.162], [-5.364, -5.908, 23.358], [-1.154, -1.425, 23.693], [1.421, -11.846, 23.157], [2.538, -8.914, 23.639], [-1.491, -4.405, 24.39], [-4.674, -0.159, 24.57]]}, "structure_relaxed_in_r2scan": {"lattice_angstrom": [[-7.693, 0.0, 0.0], [3.846, -13.324, 0.0], [4.628, -3.79, 41.518]], "species": ["Ca", "Ca", "Au", "Au", "Ca", "Au", "Ca", "Au", "Au", "Si", "Ca", "Ca", "Ca", "Ca", "Ca", "Ca", "Si", "Si", "Si", "Si", "Si", "Si", "Si", "Si", "Si", "Si", "Si", "Si", "Si", "Si", "Si", "Si", "Si", "Si", "Si", "Si", "Si", "Si", "Si", "Si", "Si", "Si", "Si", "Si", "Si", "Si", "Si", "Si", "Si", "Si", "Si", "Si", "Si", "Si", "Si", "Si", "Si", "Si", "Si", "Si", "Si", "Si", "Si", "Si", "Si", "Si", "Si", "Si", "Si", "Si", "Si", "Si", "Si", "Si", "Si", "Si", "Si", "Si", "Si", "Si", "Si", "Si", "Si", "Si", "Si", "Si", "Si", "Si", "Si", "Si", "Si", "Si", "Si", "Si", "Si", "Si", "Si", "Si", "Si", "Si", "Si", "Si", "Si", "Si", "Si", "Si", "Si", "Si", "Si", "Si", "Si", "Si", "Si", "Si", "Si", "Si", "Si", "Si", "Si", "Si", "Si", "Si", "Si", "Si", "Si", "Si", "Si", "Si", "Si", "Si", "Si", "Si", "Si", "Si", "Si", "Si", "Si", "Si", "Si", "Si", "Si", "Si", "Si", "Si", "Ca", "Ca", "Ca", "Ca", "Au", "Ca", "Si", "Ca", "Ca", "Au", "Au", "Au", "Au", "Ca", "Ca", "Ca", "Au", "Ca", "Au", "Ca", "Au", "Ca", "Ca", "Ca", "Au", "Ca", "Au", "Ca", "Au", "Ca", "Ca", "Ca", "Au", "Ca", "Au", "Ca", "Au", "Ca", "Ca", "Ca", "Au", "Ca", "Au", "Ca", "Au", "Ca"], "cartesian_positions_angstrom": [[0.568, -13.306, -16.353], [-4.581, -3.227, -16.211], [0.304, -4.995, -16.1], [3.46, -12.284, -16.033], [-1.131, -7.806, -16.155], [-3.938, -6.588, -15.783], [-0.404, -2.064, -15.296], [-0.133, -10.512, -15.362], [-2.992, -1.689, -13.786], [-5.452, -1.749, -13.865], [-2.041, -12.124, -13.779], [-3.826, -8.676, -13.528], [-2.02, -5.065, -13.711], [-5.794, -5.243, -13.549], [1.87, -12.122, -13.401], [0.067, -8.817, -13.049], [-1.94, -1.199, -11.554], [-3.826, -11.056, -11.48], [-5.737, -1.181, -11.54], [-0.036, -4.42, -11.474], [-1.945, -7.665, -11.39], [1.996, -7.685, -11.351], [-3.85, -4.425, -11.441], [-0.058, -11.144, -11.368], [0.0, -0.028, -10.75], [-3.83, -0.065, -10.626], [1.917, -9.981, -10.61], [0.017, -6.6, -10.567], [-1.939, -9.937, -10.586], [-5.792, -3.354, -10.617], [-1.933, -3.344, -10.585], [-3.822, -6.574, -10.492], [-7.691, -0.008, -8.338], [-3.847, -0.015, -8.262], [1.922, -10.006, -8.249], [0.008, -6.674, -8.223], [-5.775, -3.337, -8.259], [-1.926, -9.992, -8.23], [-1.921, -3.329, -8.237], [-3.836, -6.67, -8.166], [-1.931, -12.229, -7.484], [1.933, -12.234, -7.484], [0.004, -2.212, -7.474], [0.004, -8.892, -7.457], [-3.852, -2.229, -7.461], [-1.907, -5.547, -7.444], [-5.771, -5.547, -7.448], [-3.852, -8.897, -7.447], [0.0, -2.221, -5.104], [1.923, -12.214, -5.104], [0.0, -8.883, -5.104], [-3.846, -2.221, -5.104], [-1.923, -12.214, -5.104], [-3.846, -8.883, -5.104], [-5.77, -5.552, -5.104], [-1.923, -5.552, -5.104], [-5.77, -1.11, -4.318], [-3.846, -11.104, -4.318], [1.923, -7.773, -4.318], [-1.923, -1.11, -4.318], [0.0, -11.104, -4.318], [-1.923, -7.773, -4.318], [-3.846, -4.442, -4.318], [0.0, -4.442, -4.318], [-5.77, -1.11, -1.963], [-3.846, -11.104, -1.963], [1.923, -7.773, -1.963], [-1.923, -1.11, -1.963], [0.0, -11.104, -1.963], [-1.923, -7.773, -1.963], [-3.846, -4.442, -1.963], [0.0, -4.442, -1.963], [-3.846, 0.0, -1.178], [-1.923, -9.993, -1.178], [-3.846, -6.662, -1.178], [0.0, 0.0, -1.178], [1.923, -9.993, -1.178], [0.0, -6.662, -1.178], [-1.923, -3.331, -1.178], [-5.77, -3.331, -1.178], [-3.846, 0.0, 1.178], [-1.923, -9.993, 1.178], [-3.846, -6.662, 1.178], [0.0, 0.0, 1.178], [1.923, -9.993, 1.178], [0.0, -6.662, 1.178], [-1.923, -3.331, 1.178], [-5.77, -3.331, 1.178], [1.923, -12.214, 1.963], [0.0, -8.883, 1.963], [-1.923, -5.552, 1.963], [-1.923, -12.214, 1.963], [-3.846, -8.883, 1.963], [-5.77, -5.552, 1.963], [0.0, -2.221, 1.963], [-3.846, -2.221, 1.963], [1.923, -12.214, 4.318], [0.0, -8.883, 4.318], [-1.923, -5.552, 4.318], [-1.923, -12.214, 4.318], [-3.846, -8.883, 4.318], [-5.77, -5.552, 4.318], [0.0, -2.221, 4.318], [-3.846, -2.221, 4.318], [-3.846, -11.104, 5.104], [1.923, -7.773, 5.104], [0.0, -4.442, 5.104], [0.0, -11.104, 5.104], [-1.923, -7.773, 5.104], [-3.846, -4.442, 5.104], [-5.77, -1.11, 5.104], [-1.923, -1.11, 5.104], [-5.787, -1.131, 7.444], [-1.92, -1.126, 7.45], [-0.013, -11.076, 7.454], [-3.862, -11.082, 7.459], [1.93, -7.762, 7.458], [-1.928, -7.768, 7.461], [0.001, -4.445, 7.48], [-3.855, -4.436, 7.486], [-3.861, 0.003, 8.132], [-3.848, -13.311, 8.198], [0.002, -6.674, 8.249], [-1.942, -9.978, 8.259], [1.909, -9.967, 8.253], [-3.842, -6.658, 8.27], [-1.922, -3.34, 8.274], [-5.78, -3.332, 8.312], [-3.866, -0.01, 10.441], [-3.832, -13.298, 10.53], [0.001, -6.727, 10.611], [-1.965, -10.016, 10.625], [1.881, -9.989, 10.612], [-3.813, -6.692, 10.639], [-1.934, -3.355, 10.644], [-5.79, -3.31, 10.711], [1.867, -12.264, 11.275], [-1.864, -12.269, 11.386], [-3.834, -2.123, 11.436], [-5.777, -5.616, 11.432], [-0.054, -2.116, 11.482], [-1.864, -5.62, 11.501], [-3.891, -8.897, 11.53], [-0.06, -8.922, 11.535], [-3.905, -11.549, 13.196], [-3.828, -4.432, 13.258], [0.138, -11.381, 13.479], [0.162, -4.347, 13.49], [-2.777, -1.413, 13.577], [1.722, -7.751, 13.73], [-0.332, -1.474, 13.813], [-2.138, -8.567, 14.103], [-5.359, -0.919, 14.976], [-1.805, -5.828, 14.93], [2.429, -10.044, 15.445], [-2.39, -11.313, 15.703], [-5.37, -4.049, 15.799], [2.579, -13.103, 15.987], [-2.475, -3.029, 16.094], [-3.861, -6.321, 16.922], [0.337, -2.377, 16.773], [0.071, -10.729, 17.234], [1.492, -8.112, 17.835], [0.004, -5.501, 17.216], [-3.53, -0.704, 17.792], [-3.762, -9.927, 18.035], [-2.472, -13.218, 18.326], [-5.047, -3.133, 18.805], [2.324, -12.378, 18.925], [-1.199, -7.738, 19.626], [-2.55, -4.952, 19.67], [-1.185, -2.156, 19.363], [-1.472, -10.808, 19.959], [-5.037, -6.725, 20.308], [1.363, -9.993, 20.535], [0.04, -13.281, 20.856], [-3.456, -9.179, 21.148], [0.002, -4.547, 21.753], [-6.348, -1.757, 21.395], [-3.732, -12.25, 21.484], [0.305, -7.582, 22.21], [-3.861, -3.526, 22.364], [-2.532, -6.777, 22.817], [-1.168, -10.071, 23.171], [-5.358, -5.926, 23.36], [-1.077, -1.411, 23.735], [1.407, -11.871, 23.206], [2.535, -8.938, 23.679], [-1.493, -4.374, 24.354], [-4.685, -0.229, 24.57]]}}, {"contact_face": "(103)", "contact_strains_percent": [-1.5, -3.4], "area_angstrom2": 102.5, "formula": "Au16Ca30Si128", "electron_barrier_eV": 0.54, "hole_barrier_eV": 0.58, "interface_energy_J_per_m2": 0.25, "k_mesh": [4, 2, 1], "largest_force_eV_per_angstrom": 0.032, "relaxation_settled": true, "thickest_mixed_layer_angstrom": 0.0, "contact_atoms": 46, "contact_atoms_over_3.6_angstrom_from_the_semiconductors": 30, "structure_from_the_learned_potential": {"lattice_angstrom": [[-7.693, 0.0, 0.0], [3.846, -13.324, 0.0], [-1.556, -6.674, 37.597]], "species": ["Au", "Au", "Ca", "Au", "Ca", "Ca", "Au", "Au", "Ca", "Ca", "Ca", "Ca", "Ca", "Si", "Si", "Si", "Si", "Si", "Si", "Si", "Si", "Si", "Si", "Si", "Si", "Si", "Si", "Si", "Si", "Si", "Si", "Si", "Si", "Si", "Si", "Si", "Si", "Si", "Si", "Si", "Si", "Si", "Si", "Si", "Si", "Si", "Si", "Si", "Si", "Si", "Si", "Si", "Si", "Si", "Si", "Si", "Si", "Si", "Si", "Si", "Si", "Si", "Si", "Si", "Si", "Si", "Si", "Si", "Si", "Si", "Si", "Si", "Si", "Si", "Si", "Si", "Si", "Si", "Si", "Si", "Si", "Si", "Si", "Si", "Si", "Si", "Si", "Si", "Si", "Si", "Si", "Si", "Si", "Si", "Si", "Si", "Si", "Si", "Si", "Si", "Si", "Si", "Si", "Si", "Si", "Si", "Si", "Si", "Si", "Si", "Si", "Si", "Si", "Si", "Si", "Si", "Si", "Si", "Si", "Si", "Si", "Si", "Si", "Si", "Si", "Si", "Si", "Si", "Si", "Si", "Si", "Si", "Si", "Si", "Si", "Si", "Si", "Si", "Si", "Si", "Si", "Ca", "Ca", "Ca", "Ca", "Ca", "Ca", "Au", "Au", "Ca", "Au", "Ca", "Au", "Au", "Ca", "Ca", "Ca", "Ca", "Au", "Ca", "Au", "Ca", "Au", "Ca", "Ca", "Ca", "Au", "Ca", "Au", "Ca", "Au", "Ca", "Ca", "Ca"], "cartesian_positions_angstrom": [[-2.959, -11.455, -15.832], [-0.146, -4.084, -15.968], [-0.462, -1.027, -15.611], [-4.041, -5.69, -14.937], [-0.394, -9.527, -14.9], [-4.088, -8.972, -14.013], [-1.852, -7.212, -13.955], [-2.958, -1.395, -14.024], [0.909, -6.256, -13.779], [-5.492, -3.05, -13.782], [-1.896, -4.115, -13.532], [1.929, -12.072, -13.317], [-1.954, -12.332, -13.167], [1.967, -7.813, -11.515], [-1.875, -7.695, -11.523], [-1.986, -1.195, -11.562], [-0.021, -11.015, -11.474], [0.09, -4.427, -11.419], [-3.913, -4.46, -11.45], [-5.79, -1.186, -11.398], [-3.844, -11.025, -11.405], [-3.839, -6.675, -10.634], [-0.049, -0.02, -10.67], [-3.86, 0.01, -10.644], [0.066, -6.666, -10.61], [-1.917, -9.904, -10.616], [-1.926, -3.373, -10.588], [1.908, -9.967, -10.576], [-5.748, -3.339, -10.49], [-3.825, -6.67, -8.268], [3.83, -13.314, -8.286], [0.026, -6.665, -8.249], [0.003, -13.307, -8.272], [-1.917, -9.98, -8.25], [-1.912, -3.331, -8.235], [1.926, -9.994, -8.222], [-5.755, -3.329, -8.167], [-1.929, -12.212, -7.488], [-1.907, -5.559, -7.469], [1.921, -12.214, -7.463], [-3.84, -8.878, -7.46], [-5.745, -5.566, -7.454], [-3.828, -2.2, -7.458], [0.005, -8.881, -7.456], [0.003, -2.203, -7.46], [0.0, -2.221, -5.104], [1.923, -12.214, -5.104], [0.0, -8.883, -5.104], [-3.846, -2.221, -5.104], [-1.923, -12.214, -5.104], [-3.846, -8.883, -5.104], [-5.77, -5.552, -5.104], [-1.923, -5.552, -5.104], [-5.77, -1.11, -4.318], [-3.846, -11.104, -4.318], [1.923, -7.773, -4.318], [-1.923, -1.11, -4.318], [0.0, -11.104, -4.318], [-1.923, -7.773, -4.318], [-3.846, -4.442, -4.318], [0.0, -4.442, -4.318], [-5.77, -1.11, -1.963], [-3.846, -11.104, -1.963], [1.923, -7.773, -1.963], [-1.923, -1.11, -1.963], [0.0, -11.104, -1.963], [-1.923, -7.773, -1.963], [-3.846, -4.442, -1.963], [0.0, -4.442, -1.963], [-3.846, 0.0, -1.178], [-1.923, -9.993, -1.178], [-3.846, -6.662, -1.178], [0.0, 0.0, -1.178], [1.923, -9.993, -1.178], [0.0, -6.662, -1.178], [-1.923, -3.331, -1.178], [-5.77, -3.331, -1.178], [-3.846, 0.0, 1.178], [-1.923, -9.993, 1.178], [-3.846, -6.662, 1.178], [0.0, 0.0, 1.178], [1.923, -9.993, 1.178], [0.0, -6.662, 1.178], [-1.923, -3.331, 1.178], [-5.77, -3.331, 1.178], [1.923, -12.214, 1.963], [0.0, -8.883, 1.963], [-1.923, -5.552, 1.963], [-1.923, -12.214, 1.963], [-3.846, -8.883, 1.963], [-5.77, -5.552, 1.963], [0.0, -2.221, 1.963], [-3.846, -2.221, 1.963], [1.923, -12.214, 4.318], [0.0, -8.883, 4.318], [-1.923, -5.552, 4.318], [-1.923, -12.214, 4.318], [-3.846, -8.883, 4.318], [-5.77, -5.552, 4.318], [0.0, -2.221, 4.318], [-3.846, -2.221, 4.318], [-3.846, -11.104, 5.104], [1.923, -7.773, 5.104], [0.0, -4.442, 5.104], [0.0, -11.104, 5.104], [-1.923, -7.773, 5.104], [-3.846, -4.442, 5.104], [-5.77, -1.11, 5.104], [-1.923, -1.11, 5.104], [-5.773, -1.12, 7.456], [-0.002, -4.438, 7.454], [-3.849, -11.106, 7.454], [-1.956, -1.097, 7.453], [-0.011, -11.107, 7.463], [1.926, -7.764, 7.463], [-3.865, -4.464, 7.465], [-1.919, -7.773, 7.494], [-1.941, -3.328, 8.18], [-0.01, -0.013, 8.201], [1.919, -9.989, 8.212], [0.015, -6.644, 8.264], [-1.93, -10.011, 8.265], [-5.776, -3.335, 8.261], [-0.03, -13.314, 8.266], [-3.85, -6.678, 8.289], [-1.959, -3.318, 10.508], [-0.041, -0.063, 10.54], [1.943, -10.005, 10.564], [-5.769, -3.304, 10.628], [0.041, -6.55, 10.638], [-3.883, -0.005, 10.631], [-1.955, -10.076, 10.641], [-3.845, -6.673, 10.666], [-0.004, -8.832, 11.281], [1.943, -12.235, 11.379], [-1.928, -5.467, 11.427], [-3.791, -2.205, 11.481], [-0.099, -2.251, 11.456], [-3.848, -8.956, 11.514], [-2.039, -12.345, 11.567], [-5.704, -5.483, 11.62], [0.039, -11.026, 13.073], [-1.884, -7.652, 13.225], [1.872, -7.998, 13.482], [-5.798, -2.503, 13.594], [-2.204, -3.611, 13.823], [-0.928, -0.319, 13.819], [-4.775, -5.293, 14.115], [-1.957, -12.736, 14.16], [-3.39, -10.422, 15.147], [-3.625, -0.946, 15.128], [0.47, -5.66, 15.764], [-0.767, -8.653, 15.931], [0.071, -2.628, 15.997], [0.511, -11.509, 16.337], [-3.266, -6.673, 16.414], [-4.626, -3.415, 16.757], [-6.204, -0.216, 17.073], [-1.78, -4.242, 17.353], [1.808, -8.755, 17.78], [2.994, -11.646, 18.164], [-2.06, -1.201, 17.648], [-5.583, -5.752, 18.368], [-2.069, -9.926, 18.547], [-0.77, -6.64, 18.903], [0.478, -3.395, 19.282], [-3.588, -7.442, 19.421], [0.469, -12.344, 20.196], [-4.796, -1.647, 19.489], [-3.215, -4.209, 20.126], [0.221, -9.104, 20.419], [-3.317, -13.192, 20.682], [-4.673, -9.921, 20.936], [1.799, -6.62, 21.292]]}, "structure_relaxed_in_r2scan": {"lattice_angstrom": [[-7.693, 0.0, 0.0], [3.846, -13.324, 0.0], [-1.559, -6.691, 37.624]], "species": ["Au", "Au", "Ca", "Au", "Ca", "Ca", "Au", "Au", "Ca", "Ca", "Ca", "Ca", "Ca", "Si", "Si", "Si", "Si", "Si", "Si", "Si", "Si", "Si", "Si", "Si", "Si", "Si", "Si", "Si", "Si", "Si", "Si", "Si", "Si", "Si", "Si", "Si", "Si", "Si", "Si", "Si", "Si", "Si", "Si", "Si", "Si", "Si", "Si", "Si", "Si", "Si", "Si", "Si", "Si", "Si", "Si", "Si", "Si", "Si", "Si", "Si", "Si", "Si", "Si", "Si", "Si", "Si", "Si", "Si", "Si", "Si", "Si", "Si", "Si", "Si", "Si", "Si", "Si", "Si", "Si", "Si", "Si", "Si", "Si", "Si", "Si", "Si", "Si", "Si", "Si", "Si", "Si", "Si", "Si", "Si", "Si", "Si", "Si", "Si", "Si", "Si", "Si", "Si", "Si", "Si", "Si", "Si", "Si", "Si", "Si", "Si", "Si", "Si", "Si", "Si", "Si", "Si", "Si", "Si", "Si", "Si", "Si", "Si", "Si", "Si", "Si", "Si", "Si", "Si", "Si", "Si", "Si", "Si", "Si", "Si", "Si", "Si", "Si", "Si", "Si", "Si", "Si", "Ca", "Ca", "Ca", "Ca", "Ca", "Ca", "Au", "Au", "Ca", "Au", "Ca", "Au", "Au", "Ca", "Ca", "Ca", "Ca", "Au", "Ca", "Au", "Ca", "Au", "Ca", "Ca", "Ca", "Au", "Ca", "Au", "Ca", "Au", "Ca", "Ca", "Ca"], "cartesian_positions_angstrom": [[-2.945, -11.446, -15.811], [-0.159, -4.07, -15.974], [-0.492, -1.026, -15.65], [-4.039, -5.688, -14.937], [-0.43, -9.51, -14.874], [-4.093, -8.967, -13.955], [-1.871, -7.165, -13.933], [-2.964, -1.363, -14.06], [0.92, -6.254, -13.778], [-5.495, -3.06, -13.79], [-1.889, -4.079, -13.539], [1.936, -12.084, -13.258], [-1.947, -12.334, -13.153], [1.942, -7.836, -11.51], [-1.885, -7.727, -11.501], [-1.982, -1.197, -11.558], [-0.023, -11.029, -11.441], [0.091, -4.44, -11.425], [-3.912, -4.472, -11.454], [-5.802, -1.192, -11.402], [-3.845, -11.042, -11.372], [-3.854, -6.686, -10.654], [-0.056, -0.038, -10.66], [-3.864, -0.009, -10.647], [0.052, -6.679, -10.618], [-1.917, -9.922, -10.597], [-1.93, -3.38, -10.602], [1.903, -9.978, -10.57], [-5.746, -3.351, -10.506], [-3.834, -6.674, -8.282], [3.827, -13.321, -8.285], [0.023, -6.664, -8.256], [-0.001, -13.314, -8.279], [-1.919, -9.989, -8.24], [-1.913, -3.34, -8.247], [1.922, -10.001, -8.221], [-5.761, -3.329, -8.178], [-1.932, -12.219, -7.481], [-1.914, -5.565, -7.474], [1.916, -12.221, -7.461], [-3.843, -8.879, -7.461], [-5.748, -5.564, -7.458], [-3.829, -2.206, -7.464], [0.002, -8.878, -7.456], [-0.003, -2.208, -7.462], [0.0, -2.221, -5.104], [1.923, -12.214, -5.104], [0.0, -8.883, -5.104], [-3.846, -2.221, -5.104], [-1.923, -12.214, -5.104], [-3.846, -8.883, -5.104], [-5.77, -5.552, -5.104], [-1.923, -5.552, -5.104], [-5.77, -1.11, -4.318], [-3.846, -11.104, -4.318], [1.923, -7.773, -4.318], [-1.923, -1.11, -4.318], [0.0, -11.104, -4.318], [-1.923, -7.773, -4.318], [-3.846, -4.442, -4.318], [0.0, -4.442, -4.318], [-5.77, -1.11, -1.963], [-3.846, -11.104, -1.963], [1.923, -7.773, -1.963], [-1.923, -1.11, -1.963], [0.0, -11.104, -1.963], [-1.923, -7.773, -1.963], [-3.846, -4.442, -1.963], [0.0, -4.442, -1.963], [-3.846, 0.0, -1.178], [-1.923, -9.993, -1.178], [-3.846, -6.662, -1.178], [0.0, 0.0, -1.178], [1.923, -9.993, -1.178], [0.0, -6.662, -1.178], [-1.923, -3.331, -1.178], [-5.77, -3.331, -1.178], [-3.846, 0.0, 1.178], [-1.923, -9.993, 1.178], [-3.846, -6.662, 1.178], [0.0, 0.0, 1.178], [1.923, -9.993, 1.178], [0.0, -6.662, 1.178], [-1.923, -3.331, 1.178], [-5.77, -3.331, 1.178], [1.923, -12.214, 1.963], [0.0, -8.883, 1.963], [-1.923, -5.552, 1.963], [-1.923, -12.214, 1.963], [-3.846, -8.883, 1.963], [-5.77, -5.552, 1.963], [0.0, -2.221, 1.963], [-3.846, -2.221, 1.963], [1.923, -12.214, 4.318], [0.0, -8.883, 4.318], [-1.923, -5.552, 4.318], [-1.923, -12.214, 4.318], [-3.846, -8.883, 4.318], [-5.77, -5.552, 4.318], [0.0, -2.221, 4.318], [-3.846, -2.221, 4.318], [-3.846, -11.104, 5.104], [1.923, -7.773, 5.104], [0.0, -4.442, 5.104], [0.0, -11.104, 5.104], [-1.923, -7.773, 5.104], [-3.846, -4.442, 5.104], [-5.77, -1.11, 5.104], [-1.923, -1.11, 5.104], [-5.767, -1.116, 7.461], [0.001, -4.438, 7.456], [-3.846, -11.106, 7.454], [-1.949, -1.102, 7.458], [-0.006, -11.106, 7.463], [1.929, -7.759, 7.46], [-3.866, -4.457, 7.468], [-1.918, -7.77, 7.488], [-1.937, -3.334, 8.192], [-0.006, -0.01, 8.21], [1.924, -9.982, 8.213], [0.016, -6.644, 8.265], [-1.928, -10.004, 8.257], [-5.779, -3.329, 8.271], [-0.02, -13.313, 8.273], [-3.847, -6.671, 8.29], [-1.96, -3.321, 10.526], [-0.021, -0.057, 10.553], [1.949, -9.999, 10.558], [-5.765, -3.303, 10.638], [0.051, -6.544, 10.631], [-3.864, 0.001, 10.636], [-1.95, -10.077, 10.62], [-3.839, -6.661, 10.663], [-0.005, -8.828, 11.256], [1.964, -12.22, 11.37], [-1.915, -5.475, 11.435], [-3.789, -2.195, 11.478], [-0.099, -2.244, 11.458], [-3.836, -8.948, 11.483], [-2.015, -12.327, 11.546], [-5.704, -5.482, 11.612], [0.058, -11.019, 13.052], [-1.883, -7.665, 13.222], [1.874, -7.975, 13.4], [-5.802, -2.506, 13.597], [-2.203, -3.584, 13.828], [-0.912, -0.304, 13.82], [-4.77, -5.296, 14.13], [-1.929, -12.711, 14.189], [-3.4, -10.424, 15.185], [-3.597, -0.94, 15.076], [0.497, -5.65, 15.79], [-0.812, -8.621, 15.979], [0.074, -2.637, 15.988], [0.465, -11.52, 16.323], [-3.273, -6.64, 16.444], [-4.614, -3.406, 16.757], [-6.21, -0.238, 17.077], [-1.762, -4.22, 17.386], [1.775, -8.79, 17.802], [3.002, -11.66, 18.128], [-2.071, -1.191, 17.604], [-5.585, -5.767, 18.364], [-2.1, -9.929, 18.577], [-0.777, -6.652, 18.906], [0.503, -3.42, 19.3], [-3.604, -7.444, 19.423], [0.458, -12.383, 20.246], [-4.827, -1.647, 19.511], [-3.21, -4.187, 20.135], [0.203, -9.123, 20.426], [-3.325, -13.192, 20.712], [-4.694, -9.934, 20.95], [1.782, -6.65, 21.28]]}}], "notes_on_the_results": {"notes": ["the search could add or remove atoms at the chemical potentials given, as if from a reservoir, and the interface energy includes what that gained; had the two crystals been their only source, with pure elements left over, the same cells would give 0.30 J/m², or less if those elements reacted in turn"]}, "run_times": ["structure search with the learned potential PET-MAD, 2 runs (174 to 190 atoms): 741 to 893 s each on 16 vCPUs (AMD EPYC).", "r²SCAN relaxation in our DFT code, 2 runs (174 to 190 atoms): 268 to 328 s each on 16 vCPUs (Intel Xeon).", "r²SCAN single point in our DFT code (190 atoms): 1,333 s on 16 vCPUs (Intel Xeon).", "r²SCAN single point in our DFT code (174 atoms): 237 s on 16 vCPUs (Intel Xeon)."]}